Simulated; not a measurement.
{"formula": "RhGeTe", "space_group": "Pbca", "property": "point defect", "of": {"defect": "As on Te's site"}, "method": {"name": "r²SCAN supercell at one k-point, searched from several starting structures in PBEsol, corrected for its size, and set against HSE06's band edges", "program": "VASP 6.6.1, with our DFT code for the band edges and the permittivity, and pydefect 0.10.1 for the correction", "known_error": "Twenty-four acceptors' levels were 0.26 eV from measured ones on average, and mostly too deep; formation energies were 0.5 eV off for Schottky and Frenkel pairs, nearly all in halides, and a like calculation of neutral oxygen vacancies was 0.8 eV off."}, "notes": ["Charges from +1 to −1 were calculated, in a supercell of 96 atoms whose images lie 12.8 Å apart. There, at one mean-value k-point, away from Γ, VASP relaxed eight defect structures with PBEsol, and then, with r²SCAN, the best at each charge that the defect held. A relaxation stops, often at its first step in the second functional, once it is predicted to gain under 4 meV more in the first or 8 meV in the second, and that gain is counted. One that runs out of steps may have up to 50 meV left. The size correction (after Kumagai and Oba) uses a static permittivity of 26 to 29 by axis, from our DFT code's perturbation theory with r²SCAN. That functional gives this crystal a direct gap of only 0.49 eV, so the permittivity is a rough one, from a coarse k-mesh that avoids the points of high symmetry.", "This method can miss carriers that trap themselves on low-spin Co in its oxides, so it may miss one on Rh here, and a shallow level may in truth be deep.", "Only the nearest neighbours are listed, so longer bonds may be left out."], "caution": "The crystal's structure or ground state is in some doubt; see the notes after the results.", "values": {"host_band_gap_eV": 0.66, "stable_charges": [0, -1], "transition_levels": [{"charges": "0/-1", "above_valence_band_eV": 0.01, "below_conduction_band_eV": 0.65, "kind": "shallow acceptor"}], "formation_energy_with_fermi_level_at_valence_band_top_eV": {"0": 0.97, "-1": 0.99}, "formation_energy_with_fermi_level_in_mid_gap_eV": 0.66, "growth_for_these_energies": {"favours_the_defect": "most", "chemical_potentials_from_elements_at_0_K_eV": {"As": -0.29, "Te": -0.44}, "in_equilibrium_with": ["elemental Ge", "solid RhGe from the Materials Project", "solid RhAs₂ from the Materials Project"]}}, "structure": {"cell": {"a": 6.39, "b": 6.423, "c": 11.611}, "sites": [["Rh", "8c", 0.0035, 0.1126, 0.1105], ["Ge", "8c", 0.1549, 0.7322, 0.5699], ["Te", "8c", 0.1161, 0.5022, 0.8261]], "relaxed_in": "r²SCAN", "starting_structure": "a calculated one from the Materials Project"}, "ground_state": {"method": "r²SCAN", "program": "our DFT code", "energy_above_hull_meV_per_atom": 0, "magnetic_order": "none"}, "notes_on_the_results": {"notes": ["Aligned by the mean electrostatic potential, HSE06's valence-band top lies 0.21 eV below r²SCAN's, and its conduction-band bottom 0.08 eV above r²SCAN's, whose gap is 0.37 eV with the supercell's settings. These values leave out spin–orbit coupling, which hardly changes the ground state's gap. Unless it is said below, a deep level stays put while those edges move, so its depth changes by that edge's shift.", "The level (0/−1) is shallow: no deeper state of its hole was found by a search that began in PBEsol, and a hydrogen-like model with a calculated band mass of 0.63 free-electron masses binds it by roughly 0.012 eV.", "At a charge of −1, it has 1 Ge at 2.56 Å and 3 Rh at 2.62 to 2.66 Å, where Te had 3 Rh at 2.70 Å and 1 Ge at 2.73 Å.", "The remaining notes are on the crystal's structure and ground state.", "The ground state's band edges weren't searched for again with spin–orbit coupling, so its gap with that may be too wide.", "In r²SCAN, a gap as narrow as this crystal's is often half the real one, or less."]}, "run_times": {"this_property": ["Our DFT code, r²SCAN single point (24 atoms, 18 k-points): 15 s on 4 vCPUs (Intel Xeon 6975P-C).", "Our DFT code, HSE06 single point with band energies (24 atoms, 54 k-points, bands at 5 k-points): 7.0 min on 32 vCPUs (AMD EPYC).", "Our DFT code, HSE06 single point (24 atoms, 54 k-points): 3.8 min on 32 vCPUs (AMD EPYC).", "Our DFT code, r²SCAN single point with band energies (24 atoms, 75 k-points, bands at 4 k-points): 35 s on 4 vCPUs (Intel Xeon 6975P-C).", "Our DFT code, r²SCAN DFPT permittivity and Born charges with their ground state (24 atoms, 18 k-points): 9.4 min on 16 vCPUs (AMD EPYC).", "Our DFT code, r²SCAN DFPT Γ-point phonons with their ground state (24 atoms, 18 k-points): 90 min on 16 vCPUs (AMD EPYC).", "pydefect, finite-size charge corrections, 7 runs: 3 s each on 4 vCPUs (AMD EPYC), summing to 21 s.", "Its runs, timed or not, include those on the perfect crystal, and any on an element, but not those behind its hull of competing phases."]}}